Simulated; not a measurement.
{"formula": "Sr2CaAg9", "space_group": "R-3m", "property": "optical response and colour of a metal", "method": {"name": "r²SCAN", "program": "dft", "known_error": "In our tests on 21 metals, its reflectance near 633 nm missed the measured one by 4 percentage points in the median, but by 19 to 28 in copper, TiN and AuAl₂, and in an earlier test by 38 in VN."}, "notes": ["The spectrum is that of independent particles, without local fields or spin–orbit coupling. The free electrons' damping isn't calculated, but taken as 0.1 eV. The transitions between bands are smeared by 0.1 eV, and their lifetimes, which would smooth peaks and dips, are left out.", "A reflectance is a flat surface's at normal incidence, and the colour is that of its mirror reflection in daylight. They and ε are means over polarisations. The film is free-standing and has that mean ε, and the sunlight is AM1.5G. The sphere is far smaller than the wavelength, and a value for a range is a mean over photon energy.", "r²SCAN puts the filled d bands of Ag too high, so any transitions from them begin too low, in a true metal by some tenths of an eV.", "The lowest plasmon is taken as the first energy at which ε₁ rises through zero with an ε₂ under 2, or under 5 if that zero is sharp. The strongest peak of energy loss can lie far higher."], "structure": {"cell": {"a": 5.722, "c": 28.262}, "sites": [["Sr", "6c", 0, 0, 0.1394], ["Ca", "3a", 0, 0, 0], ["Ag", "3b", 0, 0, 0.5], ["Ag", "6c", 0, 0, 0.3328], ["Ag", "18h", 0.1665, 0.8335, 0.2518]], "relaxed_in": "r²SCAN", "starting_structure": "a calculated one from the Alexandria database"}, "values": {"unscreened_plasma_energy_of_free_electrons_eV": 4.07, "least_unscreened_plasma_energy_over_polarisations_eV": 3.86, "polarisation_of_plasmon_and_onset": "along c", "lowest_plasmon_eV": 3.47, "interband_onset_eV": null, "width_of_clear_window_above_plasmon_eV": 0.0, "reflectance_percent": {"450 nm": 70, "550 nm": 78, "633 nm": 81, "650 nm": 82}, "permittivity_at_633_nm": {"ε1": -13, "ε2": 6.1}, "interband_ε2": {"0.5 eV": 123, "0.75 eV": 70, "1 eV": 31, "1.25 eV": 20, "1.5 eV": 12, "2 eV": 5.7, "3 eV": 2.3, "5 eV": 4.1}, "plasmonic_quality_−ε1/ε2_at_633_nm": 2.2, "colour_CIELAB": {"L*": 91, "a*": 0, "b*": 6, "C*": 6}, "sunlight_absorbed_by_an_opaque_piece_percent": 21, "daylight_through_a_10_nm_film_percent": 50, "width_of_hyperbolic_range_eV": 0.0, "absorption_of_a_small_sphere_in_water_um2_per_um3": {"400 to 700 nm": 52, "700 to 1350 nm": 2.7}, "mean_interband_ε2_from_800_to_2500_nm": 44}, "ground_state": {"method": "r²SCAN", "program": "dft", "energy_above_hull_meV_per_atom": 42, "magnetic_order": "none"}, "notes_on_the_results": {"notes": ["The free electrons' plasma energy is 4.07 eV (3.9 across c and 4.5 along c). The plasmon is given for light polarised along c, where the crystal conducts best. With the transitions between bands, the lowest plasmon lies at 3.47 eV, where that polarisation's ε₁ rises through zero and ε₂, with the free electrons' part, is 2.2. With such a loss a zero counts only if its width is under a fifth of its energy, and this one's width is 0.58 eV. By axis, the lowest plasmons are: none under 8 eV (a zero at 3.70 eV is too damped) across c and 3.47 eV along c.", "Up to 8 eV, the mean ε₂ of the transitions between bands has a local peak of 4.7 at 4.3 eV. For light polarised along c, the ε₂ of the transitions between bands is already over 1 at 0.3 eV, the lowest energy that is looked at, so no onset is given. It is over 1 at the plasmon, so no clear window, in which it would stay under 1, opens there.", "Between 0.5 and 5 eV, a small sphere of it in water absorbs with its most prominent peak at 2.97 eV, where its cross-section for each volume is 134 μm² per μm³ and ε is −3.4 + 2.2i. The sphere's plasmon needs ε₁ near −3.5 and a small ε₂.", "From 4.29 eV to 5.10 eV, ε₁ is negative for one polarisation and positive for another, and that is the widest of several such stretches. But to count as hyperbolic it has to be larger in size than ε₂ in both, and no such range is 0.05 eV wide. Within that stretch it comes nearest at 4.38 eV, where ε is 0.44 + 4.3i across c and −0.51 + 5.2i along c."]}, "run_times": {"this_property": ["r²SCAN single point with independent-particle optics (12 atoms, 256 k-points, 193 bands, k·p interpolation between the k-points): 81 s on 4 vCPUs (AMD EPYC)."]}}